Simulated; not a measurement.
{"formula": "Rb2PdSnBr6", "space_group": "Fm-3m", "property": "relaxed structure and formation energy", "method": {"name": "r²SCAN+rVV10", "program": "dft"}, "notes": ["A learned potential took the relaxation's first steps, and DFT finished it. No distortion of lower symmetry was looked for, except any that an order of spins or orbitals brings, so the crystal may be unstable against one.", "The values with spin–orbit coupling rest on a further run, with no atom moved and the spins started along c. All the others leave it out.", "The hull is built from a list of measured and predicted phases of these elements, in the same method. Most of those were relaxed by a learned potential and then loosely by DFT, which in a few left the potential's cell as it was.", "In our tests the cohesive energies of 22 transition metals missed by 0.4 eV per atom on average, and a compound carries its elements' errors in proportion.", "The states at the Fermi level are averaged over about 0.1 eV.", "Our list of phases has no other structure of this formula, so none was compared.", "Without a U, r²SCAN+rVV10 can turn an insulating oxide or halide with moments into a metal.", "r²SCAN+rVV10 can give a metal moments that are too large, or that the real one lacks, and can choose the wrong order."], "caution": "Some of these results are doubtful; see the notes after them.", "values": {"formation_energy_eV_per_atom": -1.177, "energy_above_hull_meV_per_atom": 87, "cohesive_energy_eV_per_atom": 3.02, "band_gap_eV": 0.0, "states_at_fermi_level_per_eV_per_atom": 0.19, "unenhanced_sommerfeld_coefficient_mJ_per_K2_per_mol_of_atoms": 0.46, "density_g_per_cm3": 4.56, "volume_Å3_per_atom": 31.89, "magnetic_order": "antiferromagnetic", "kind_of_order_is_decided_in_this_method": true, "net_moment_μB_per_formula_unit": 0.0, "formation_energy_with_spin_orbit_eV_per_atom": -1.171, "band_gap_with_spin_orbit_eV": 0.0, "states_at_fermi_level_with_spin_orbit_per_eV_per_atom": 0.19, "dimensions_of_bonding": 3, "is_polar": false, "nearest_neighbours_Å": {"Pd–Br": 2.63, "Sn–Br": 2.79, "Rb–Br": 3.83}, "neighbours": {"Rb": "12 Br at 3.83 Å [RbBr₁₂ cuboctahedron]", "Pd": "6 Br at 2.63 Å [PdBr₆ octahedron]", "Sn": "6 Br at 2.79 Å [SnBr₆ octahedron]", "Br": "1 Pd at 2.63 Å, 1 Sn at 2.79 Å (Pd–Br–Sn 180°) and 4 Rb at 3.83 Å"}, "lowest_mixture_of_other_formulas": [{"formula": "Rb2SnBr6", "space_group": "Fm-3m", "share_of_atoms": 0.771, "formation_energy_eV_per_atom": -1.399, "structure_is_from": "the Materials Project"}, {"formula": "RbPdBr3", "space_group": "Pm-3m", "share_of_atoms": 0.143, "formation_energy_eV_per_atom": -1.071, "structure_is_from": "the Materials Project"}, {"formula": "Pd5Sn", "space_group": "Cmme", "share_of_atoms": 0.086, "formation_energy_eV_per_atom": -0.37, "structure_is_by_analogy": true}], "energy_above_that_mixture_meV_per_atom": 87}, "structure": {"cell": {"a": 10.845}, "sites": [["Rb", "8c", 0.25, 0.25, 0.25], ["Pd", "4a", 0, 0, 0], ["Sn", "4b", 0.5, 0.5, 0.5], ["Br", "24e", 0.2428, 0, 0]], "relaxed_in": "r²SCAN+rVV10", "before_relaxation": {"source": "a calculated one from the Open Quantum Materials Database", "space_group": "Fm-3m", "cell": {"a": 10.981}, "sites": [["Rb", "8c", 0.25, 0.25, 0.25], ["Pd", "4a", 0, 0, 0], ["Sn", "4b", 0.5, 0.5, 0.5], ["Br", "24e", 0.243, 0, 0]]}}, "notes_on_the_results": {"notes": ["Through its 6 Br, Pd shares corners with 6 Sn. Through its 6 Br, Sn shares corners with 6 Pd. That count leaves out Rb.", "The formation energy is relative to bcc Rb, fcc Pd (ferromagnetic in r²SCAN+rVV10, unlike the real metal; the moments lower that metal by about 10 meV per Pd atom), grey Sn and solid Br₂.", "In its magnetic order, a distortion shifts atoms by up to 0.01 Å, which is averaged out in the structure that is given.", "It has no gap, as the valence and conduction bands overlap, by at least 0.21 eV.", "With spin–orbit coupling it has no gap, as the valence and conduction bands overlap by at least 0.23 eV. Without it there is none, as they overlap by at least 0.21 eV. The two overlaps come from different k-points, so a change in them needn't all be the coupling's."], "on_the_method": {"known_error": "On compounds with a large volume per atom in our tests, it missed measured formation enthalpies by 0.06 eV per atom and volumes by 1.7% on average. Its competing phases and elements may have used any of our builds. Put on one zero, their energies agreed within 0.13 meV per atom in nine of ten, but about one magnetic run in fifty ended in another state."}}, "run_times": {"relaxation_and_ground_state": ["The learned potential PET-MAD, first guess at the structure, which DFT may not use (10 atoms): 15 s on 4 vCPUs (AMD EPYC).", "r²SCAN+rVV10 single point, 8 runs (10 atoms): from 4 s (4×4×4 k-mesh, light settings) to 6 s (8×8×8 k-mesh) on 4 vCPUs (AMD EPYC), summing to 45 s.", "r²SCAN+rVV10 single point, 11 runs (spin-polarised): from 4 s (20 atoms, 25 k-points, light settings) to 29 s (20 atoms, 256 k-points) on 16 vCPUs, summing to 2.1 min.", "r²SCAN+rVV10 relaxation, 2 runs (spin-polarised, 4 steps): 7 s (10 atoms, 5×5×5 k-mesh) and 52 s (20 atoms, 64 k-points) on 16 vCPUs.", "r²SCAN+rVV10 relaxation (20 atoms, 64 k-points, spin-polarised, 4 steps): 3.4 min on 16 vCPUs (Intel Xeon).", "r²SCAN+rVV10 single point, 2 runs (20 atoms, spin-polarised): 38 s (64 k-points) and 61 s (196 k-points) on 16 vCPUs (AMD EPYC).", "r²SCAN+rVV10 single point with band energies, 3 runs (20 atoms, 256 k-points, spin-polarised): from 38 s (bands at 46 k-points) to 50 s (bands at 49 k-points) on 16 vCPUs (Intel Xeon), summing to 2.2 min.", "r²SCAN+rVV10 single point with density of states (20 atoms, 32 k-points, 256-point k-mesh for the density of states, spin-polarised): 67 s on 16 vCPUs (Intel Xeon).", "r²SCAN+rVV10+SOC single point with density of states (20 atoms, 32 k-points, 256-point k-mesh for the density of states): 3.0 min on 16 vCPUs (Intel Xeon).", "r²SCAN+rVV10+SOC single point with band energies (20 atoms, 32 k-points, bands at 11 k-points): 80 s on 16 vCPUs (Intel Xeon).", "Together these used 4.3 vCPU-hours."]}}